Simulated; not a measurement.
{"formula": "Rb3Ba2UTe6", "space_group": "C2/m", "property": "refractive index and optical absorption", "method": {"name": "r²SCAN+rVV10 by independent particles, moved to HSE06's gap, without excitons, local fields, phonons or spin–orbit coupling", "program": "dft", "known_error": "We have no test on magnets, and in our tests on 54 other crystals with direct gaps over 1.2 eV, it missed the refractive index measured below the gap by 3% on average."}, "notes": ["Spin–orbit coupling, which is left out, splits a partly filled f shell, and may change the gap and this spectrum markedly.", "The onsets share the error of HSE06's gap. We have no test on such magnets, and in our tests on four magnetic dioxides of actinides HSE06 missed the measured gap by 0.3 eV on average.", "The remaining notes are on the crystal's structure and ground state.", "A partly filled 5f shell has several states in r²SCAN, and a calculation can end in one that is up to 0.1 eV per atom above the lowest, with another gap and another ranking of the magnetic orders.", "The ground state's moments on uranium are the spins alone, without the orbital moments that spin–orbit coupling brings. The real moments on uranium, and their order, may be quite different, or they may vanish.", "With moments on an open 5f shell, the gap in r²SCAN+rVV10 was typically one to two thirds of HSE06's in our tests, both without spin–orbit coupling, which may narrow them.", "r²SCAN+rVV10 can choose the wrong magnetic order, or give one to a crystal that really has none."], "structure": {"cell": {"a": 8.421, "b": 14.537, "c": 8.778, "beta": 108.76}, "sites": [["Rb", "2a", 0, 0, 0], ["Rb", "4g", 0, 0.3233, 0], ["Ba", "4h", 0, 0.1653, 0.5], ["U", "2d", 0, 0.5, 0.5], ["Te", "4i", 0.2807, 0, 0.7137], ["Te", "8j", 0.2174, 0.3524, 0.7107]], "relaxed_in": "r²SCAN+rVV10", "starting_structure": "a calculated one from the Alexandria database"}, "values": {"refractive_index_at_long_wavelengths": 2.43, "electronic_permittivity": 5.89, "refractive_index_at_589_nm": 2.53, "refractive_index_at_589_nm_by_polarisation": {"nearly perpendicular to the ab plane": 2.39, "along b": 2.54, "at 3° from a": 2.67}, "birefringence_at_long_wavelengths": 0.109, "birefringence_at_589_nm": 0.278, "abbe_number": null, "onset_of_direct_absorption_at_1_per_μm_eV": 1.47, "onset_above_band_gap_eV": 0.06, "onset_of_direct_absorption_at_10_per_μm_eV": 1.77, "direct_absorption_at_589_nm_per_μm": 11, "efficiency_of_an_ideal_solar_cell_0.5_μm_thick_by_direct_absorption_percent": 31.0}, "ground_state": {"method": "r²SCAN+rVV10", "program": "dft", "energy_above_hull_meV_per_atom": 5, "magnetic_order": "antiferromagnetic"}, "notes_on_the_results": {"notes": ["Every transition is moved up by 0.45 eV, which makes the least direct gap 1.42 eV, as in HSE06. That is also its band gap, to within 0.02 eV.", "The transition across r²SCAN+rVV10's least direct gap is weak: its Kane energy 2|p|²/m is 0.03 eV, as a mean over polarisations. The first transition at that point whose mean Kane energy is 1 eV or more lies 1.96 eV higher.", "Some polarisation reaches 1 per μm at 1.42 eV, and at 1.52 eV all of them do, a spread of 0.10 eV. The first polarisation lies at 46° from c and the last at 35° from a, 82° apart.", "Up to 8 eV, the mean ε₂, smoothed by 0.1 eV, has 5 peaks, of which the lowest in energy and the most prominent are 2.6 at 1.8 eV, 4.0 at 3.0 eV, 6.2 at 3.9 eV and 6.5 at 6.6 eV.", "Light of 589 nm lies above the direct gap, so the index there is the real part of a complex one, which we haven't tested and which can change fast with the wavelength. The mean index doesn't rise from 656 nm to 486, where it is 2.60 and 2.60, so it has no Abbe number.", "Sunlight (AM1.5G) offers 32.6 mA/cm² above the band gap of 1.41 eV, of which a film 500 nm thick on a mirror, with no reflection at its front, absorbs 30.4. With only the radiative loss of a perfect absorber with that gap, a film's efficiency would be 31.0%.", "In a magnet one shift for all transitions is crude, and those within an ion's own shell, which colour many such crystals, are missing. With uranium, spin–orbit coupling could lower the edge by anything from almost nothing to about 1.2 eV, and no value from this spectrum is corrected for that. If p, d or f levels of uranium and Te form a band edge, spin–orbit coupling mixes them, which can brighten a weak or forbidden transition, though not one that parity forbids, and can shrink the spread between polarisations. r²SCAN+rVV10 misplaces the f levels of uranium, so the transitions from or to them are unreliable."]}, "run_times": {"this_property": ["HSE06 single point with band energies, 2 runs (24 atoms, 9 k-points, bands at 7 k-points, spin-polarised): 12 to 28 min each on 32 vCPUs.", "PBEsol+U single point, 2 runs (24 atoms, 3 k-points, spin-polarised): 29 to 82 s each on 4 vCPUs (Intel Xeon).", "PBEsol+U search for the lowest filling of the orbitals (24 atoms, 3 k-points, spin-polarised, light settings): 2.8 min on 4 vCPUs (Intel Xeon).", "r²SCAN+rVV10 single point with independent-particle optics, 2 runs (24 atoms, 48 k-points, spin-polarised): 2.8 min (1 k-point for the optics, 87 empty bands) and 1.7 h (212 empty bands, k·p interpolation between the k-points) on 16 vCPUs.", "Together these used 50 vCPU-hours."]}}